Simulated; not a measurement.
{"formula": "MnNiRh2", "space_group": "I-4m2", "property": "relaxed structure and formation energy", "method": {"name": "r²SCAN", "program": "dft", "known_error": "On magnetic metals in our tests, it missed measured formation enthalpies by 0.08 eV per atom and volumes by 2% on average. Its competing phases and elements may have used any of our builds. Put on one zero, their energies agreed within 0.13 meV per atom in nine of ten, but about one magnetic run in fifty ended in another state."}, "notes": ["A learned potential took the relaxation's first steps, and DFT finished it. No distortion of lower symmetry was looked for, except any that an order of spins or orbitals brings, so the crystal may be unstable against one.", "The hull is built from a list of measured and predicted phases of these elements, in the same method. Most of those were relaxed by a learned potential and then loosely by DFT, which in a few left the potential's cell as it was.", "In our tests the cohesive energies of 22 transition metals missed by 0.4 eV per atom on average, and a compound carries its elements' errors in proportion.", "The states at the Fermi level are averaged over about 0.1 eV.", "A label such as Rh1 counts that element's sites, in the structure's order.", "The formation energy is relative to antiferromagnetic δ-Mn (lower in r²SCAN than its usual form), ferromagnetic fcc Ni and fcc Rh.", "Our list of phases has no other structure of this formula, so none was compared.", "r²SCAN can give a metal moments that are too large, or that the real one lacks, and can choose the wrong order."], "values": {"formation_energy_eV_per_atom": -0.172, "energy_above_hull_meV_per_atom": 46, "cohesive_energy_eV_per_atom": 4.86, "band_gap_eV": 0.0, "states_at_fermi_level_per_eV_per_atom": 0.96, "unenhanced_sommerfeld_coefficient_mJ_per_K2_per_mol_of_atoms": 2.27, "density_g_per_cm3": 10.23, "volume_Å3_per_atom": 12.96, "magnetic_order": "antiferromagnetic", "kind_of_order_is_decided_in_this_method": true, "net_moment_μB_per_formula_unit": 0.0, "dimensions_of_bonding": 3, "is_polar": false, "nearest_neighbours_Å": {"Mn–Rh": 2.61, "Ni–Rh": 2.61}, "neighbours": {"Mn": "8 Rh (4 at 2.61 and 4 at 2.65 Å) and 4 Ni at 2.65 Å [cuboctahedron]", "Ni": "8 Rh (4 at 2.61 and 4 at 2.65 Å) and 4 Mn at 2.65 Å [cuboctahedron]", "Rh1": "4 Mn at 2.61 Å, 4 Ni at 2.65 Å and 4 Rh at 2.65 Å [cuboctahedron]", "Rh2": "4 Ni at 2.61 Å, 4 Mn at 2.65 Å and 4 Rh at 2.65 Å [cuboctahedron]"}, "shortest_distances_of_other_pairs_Å": {"Mn–Mn": 3.68, "Ni–Ni": 3.68}, "lowest_mixture_of_other_formulas": [{"formula": "MnRh7", "space_group": "Fm-3m", "share_of_atoms": 0.444, "formation_energy_eV_per_atom": -0.129, "structure_is_by_analogy": true}, {"formula": "MnNi3", "space_group": "Pm-3m", "share_of_atoms": 0.333, "formation_energy_eV_per_atom": -0.203, "structure_is_from": "the Materials Project"}, {"formula": "MnRh", "space_group": "Pm-3m", "share_of_atoms": 0.222, "formation_energy_eV_per_atom": -0.42, "structure_is_from": "the Materials Project"}], "energy_above_that_mixture_meV_per_atom": 46}, "structure": {"cell": {"a": 3.685, "c": 7.635}, "sites": [["Mn", "2a", 0, 0, 0], ["Ni", "2c", 0, 0.5, 0.25], ["Rh", "2b", 0, 0, 0.5], ["Rh", "2d", 0, 0.5, 0.75]], "relaxed_in": "r²SCAN", "before_relaxation": {"source": "a calculated one from the Alexandria database", "space_group": "I-4m2", "cell": {"a": 3.711, "c": 7.61}, "sites": [["Mn", "2a", 0, 0, 0], ["Ni", "2c", 0, 0.5, 0.25], ["Rh", "2b", 0, 0, 0.5], ["Rh", "2d", 0, 0.5, 0.75]]}}, "run_times": {"relaxation_and_ground_state": ["The learned potential PET-OMat, first guess at the structure, which DFT may not use (4 atoms): 8 s on 4 vCPUs (AMD EPYC).", "r²SCAN single point, 9 runs (spin-polarised): from 12 s (4 atoms, 600 k-points, light settings) to 82 s (8 atoms, 300 k-points, light settings) on 4 vCPUs (Intel Xeon), summing to 4.9 min.", "r²SCAN single point, 2 runs (16 atoms, spin-polarised, light settings): 26 s (256 k-points) and 26 s (216 k-points) on 16 vCPUs (Intel Xeon).", "r²SCAN relaxation (4 atoms, 800 k-points, spin-polarised, 6 steps): 40 s on 4 vCPUs (Intel Xeon).", "r²SCAN relaxation, 3 runs (spin-polarised): from 24 s (8 atoms, 968 k-points, 4 steps) to 1.7 min (4 atoms, 3,888 k-points, 4 steps) on 16 vCPUs (Intel Xeon), summing to 2.5 min.", "r²SCAN single point with band energies (8 atoms, 968 k-points, bands at 205 k-points, spin-polarised): 26 s on 16 vCPUs (Intel Xeon).", "Together these used 84 vCPU-minutes."]}}